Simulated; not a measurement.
{"formula": "FeCrTe4", "space_group": "P2/m", "property": "Bader charges", "method": {"name": "r²SCAN+rVV10, with Bader's analysis of the density", "program": "our DFT code", "known_error": "In our tests on over 100 crystals, our DFT code's and VASP's mean charges of an element differed by 0.01 e in the median, and by about 0.3 e at most, in perchlorates, where our DFT code's match a calculation with all the electrons."}, "notes": ["Sites are numbered by element in the order of the structure's list, and are given only where an element's atoms differ by 0.05 e or more.", "A Bader charge is not an oxidation state: in a salt it's usually smaller, and in an alloy it also counts how the atoms share the space.", "Our own script averages the atoms' charges, and gives any maximum of the density on a bond between two like atoms of a non-metal or metalloid to those atoms.", "Electrons between the atoms, as in an electride, count as an atom's unless the density has a maximum there.", "The values leave out spin–orbit coupling.", "The remaining notes are on the crystal's structure and ground state.", "r²SCAN+rVV10 can give a metal moments that are too large, or that the real one lacks, and can choose the wrong order."], "values": {"mean_charges_e": {"Fe": 0.53, "Cr": 0.94, "Te": -0.37}, "charges_of_unlike_sites_e": {"Te1": -0.43, "Te2": -0.3}, "mean_basin_volumes_Å3": {"Fe": 12.4, "Cr": 12.0, "Te": 32.2}}, "structure": {"cell": {"a": 5.866, "b": 3.939, "c": 6.622, "beta": 90.68}, "sites": [["Fe", "1a", 0, 0, 0], ["Cr", "1f", 0, 0.5, 0.5], ["Te", "2m", 0.2562, 0, 0.6706], ["Te", "2n", 0.239, 0.5, 0.158]], "relaxed_in": "r²SCAN+rVV10", "starting_structure": "a calculated one from the Alexandria database"}, "ground_state": {"method": "r²SCAN+rVV10", "program": "our DFT code", "energy_above_hull_meV_per_atom": 32, "magnetic_order": "antiferromagnetic"}, "run_times": {"this_property": ["Our DFT code, r²SCAN+rVV10 single point with Bader charges (12 atoms, 270 k-points, spin-polarised): 86 s on 16 vCPUs (AMD EPYC)."]}}